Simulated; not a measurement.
{"formula": "BaF2", "space_group": "Fm-3m", "property": "the optical frequencies, with the atoms that move in each", "method": {"name": "lattice dynamics at Γ, starting from the crystal as relaxed in r²SCAN+rVV10", "program": "our DFT code", "run_in": "r²SCAN+rVV10", "as_run": ["Our DFT code calculated the vibrations at Γ from displacements in r²SCAN+rVV10, for the relaxed crystal."], "in_general": "The harmonic frequencies at the zone centre of the primitive cell are calculated in the ground state's own method and magnetic order, for a metal or an insulator. They leave out the longitudinal shift, anharmonicity and the rest of the zone, so they can't show that a crystal is stable. Against 15 or more crystals' measurements, r²SCAN's and HSE06's highest frequency was typically 2 or 3% off, more if soft. Our DFT code gives the force constants, or VASP the forces on displaced atoms, from which our own scripts take them. The scripts impose the crystal's symmetry and the acoustic sum rule, and find the modes."}, "notes": ["Our DFT code calculated the vibrations at Γ from displacements in r²SCAN+rVV10, for the relaxed crystal."], "values": {"lowest_optical_vibration_at_Γ_in_cm⁻¹": 193, "highest_vibration_at_Γ_without_the_longitudinal_shift_in_cm⁻¹": 249}, "structure": {"cell": {"a": 6.163}, "sites": [["Ba", "4a", 0, 0, 0], ["F", "8c", 0.25, 0.25, 0.25]], "relaxed_in": "r²SCAN+rVV10", "starting_structure": "a measured one from the Crystallography Open Database"}, "notes_on_the_results": {"notes": ["Optical vibrations at Γ in cm⁻¹, each with the element that has the largest share of its kinetic energy: 193 (×3, 78% F), 249 (×3, 100% F). In a polar crystal these are the transverse frequencies.", "Each element's frequency in cm⁻¹, if one of its atoms moved in every primitive cell, all in step, with the other atoms held, as a root mean square over sites and directions: Ba 90 and F 214. The root mean square of all the frequencies at Γ, with the three acoustic ones as zero, is 182 cm⁻¹."]}, "run_times": {"this_calculation": ["Our DFT code, r²SCAN+rVV10 finite-difference Γ-point phonons with their ground state (3 atoms, 6×6×6 k-mesh): 48 s on 4 vCPUs (Intel Xeon)."]}}